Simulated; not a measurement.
{"formula": "LaSb3Te6", "space_group": "P2_1/m", "property": "point defect", "of": {"defect": "interstitial H"}, "method": {"name": "r²SCAN+rVV10 supercell at one k-point, searched from several starting structures in PBEsol, corrected for its size, and set against HSE06's band edges", "program": "VASP 6.6.1, with our DFT code for the band edges and the permittivity, and pydefect 0.10.1 for the correction", "known_error": "Hydrogen's levels were 0.07 eV from measured ones on average in eight semiconductors; formation energies were 0.5 eV off for Schottky and Frenkel pairs, nearly all in halides, and a like calculation of neutral oxygen vacancies was 0.8 eV off."}, "notes": ["Charges from +1 to −1 were calculated, in a supercell of 60 atoms whose images lie 12.9 Å apart. There, at one mean-value k-point, away from Γ, VASP relaxed eleven defect structures with PBEsol, and then, with r²SCAN+rVV10, the best at each charge that the defect held. A relaxation stops, often at its first step in the second functional, once it is predicted to gain under 4 meV more in the first or 8 meV in the second, and that gain is counted. One that runs out of steps may have up to 50 meV left. The size correction (after Kumagai and Oba) uses a static permittivity of 23 to 55 by axis.", "H₂ is taken as no richer than at 1000 K and 1 bar, and all else is at 0 K.", "Only its likeliest places were calculated, so a lower one may have been missed. Only the nearest neighbours are listed, so longer bonds may be left out.", "The remaining notes are on the crystal's structure and ground state.", "Without spin–orbit coupling, a narrow gap in r²SCAN+rVV10 of a compound of Sb, Te, Hg or Tl can be too wide as well as too narrow.", "With spin–orbit coupling a gap in r²SCAN+rVV10 is usually too narrow, so it needn't be nearer the real one than the gap without."], "caution": "The crystal's structure or ground state is in some doubt; see the notes after the results.", "structure": {"cell": {"a": 13.04, "b": 4.298, "c": 13.028, "beta": 109.71}, "sites": [["La", "2e", 0.1941, 0.25, 0.0425], ["Sb", "2e", 0.3466, 0.25, 0.4537], ["Sb", "2e", 0.6073, 0.25, 0.1432], ["Sb", "2e", 0.9508, 0.25, 0.6917], ["Te", "2e", 0.1286, 0.25, 0.476], ["Te", "2e", 0.2346, 0.25, 0.798], ["Te", "2e", 0.5659, 0.25, 0.3867], ["Te", "2e", 0.6013, 0.25, 0.9208], ["Te", "2e", 0.756, 0.25, 0.7456], ["Te", "2e", 0.9743, 0.25, 0.1141]], "relaxed_in": "r²SCAN+rVV10", "starting_structure": "a guess, made by putting other elements into a known structure and scaling its cell"}, "values": {"host_band_gap_eV": 0.83, "stable_charges": [1, -1], "transition_levels": [{"charges": "+1/-1", "above_valence_band_eV": 0.39, "below_conduction_band_eV": 0.44}], "formation_energy_with_fermi_level_at_valence_band_top_eV": {"+1": 1.24, "-1": 2.03}, "formation_energy_with_fermi_level_in_mid_gap_eV": 1.61, "growth_for_these_energies": {"favours_the_defect": "most", "chemical_potentials_from_elements_at_0_K_eV": {"H": -0.71}, "in_equilibrium_with": ["H₂ gas at 1000 K and 1 bar"]}}, "ground_state": {"method": "r²SCAN+rVV10", "program": "our DFT code", "energy_above_hull_meV_per_atom": 33, "magnetic_order": "none"}, "notes_on_the_results": {"notes": ["Aligned by the mean electrostatic potential, HSE06's valence-band top lies 0.13 eV below r²SCAN+rVV10's, and its conduction-band bottom 0.11 eV above r²SCAN+rVV10's, whose gap is 0.59 eV with the supercell's settings. These values leave out spin–orbit coupling, which narrows the ground state's gap by 0.18 eV. Unless it is said below, a deep level stays put while those edges move, so its depth changes by that edge's shift.", "The level (+1/−1) takes more than one electron at once (negative U), and there the charge 0 lies 0.39 eV higher by a hydrogen-like estimate.", "At a charge of +1, it has 1 Te at 1.67 Å. At a charge of −1, it has 1 Sb at 1.78 Å, and one Sb atom has moved 1.1 Å towards it.", "The remaining notes are on the crystal's structure and ground state.", "The ground state's band edges weren't searched for again with spin–orbit coupling, so its gap with that may be too wide."]}, "run_times": {"this_property": ["Our DFT code, r²SCAN single point (20 atoms, 18 k-points): 24 s on 4 vCPUs (AMD EPYC).", "Our DFT code, r²SCAN single point (20 atoms, 56 k-points): 14 s on 16 vCPUs (AMD EPYC).", "Our DFT code, r²SCAN single point with band energies, 5 runs (20 atoms): from 13 s (36 k-points, bands at 4 k-points) to 44 s (40 k-points, bands at 86 k-points) on 16 vCPUs, summing to 2.1 min.", "Our DFT code, HSE06 single point with band energies (20 atoms, 18 k-points, bands at 3 k-points): 3.8 min on 32 vCPUs (Intel Xeon).", "Our DFT code, r²SCAN DFPT Γ-point phonons, permittivity and Born charges with their ground state (20 atoms, 56 k-points, 312-point k-mesh for the density and further k-points of its own for the field's response): 5.5 min on 32 vCPUs (AMD EPYC).", "pydefect, finite-size charge corrections, 11 runs: 2 to 3 s each on 4 vCPUs (AMD EPYC), summing to 30 s.", "Its runs, timed or not, include those on the perfect crystal, and any on an element, but not those behind its hull of competing phases."]}}